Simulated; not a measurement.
{"formula": "MgZn2S3", "space_group": "Imm2", "property": "point defect", "of": {"defect": "Zn vacancy"}, "method": {"name": "r²SCAN supercell at one k-point, searched from several starting structures in PBEsol, corrected for its size, and set against HSE06's band edges", "program": "VASP 6.6.1, with our DFT code for the band edges and the permittivity, and pydefect 0.10.1 for the correction", "known_error": "This sort of defect wasn't checked systematically, but donors' levels deeper than 0.1 eV were 0.4 eV from measured ones on average, and anion vacancies' 0.6 eV, and localised holes were up to 0.8 eV too deep; formation energies were 0.5 eV off for Schottky and Frenkel pairs, nearly all in halides, and a like calculation of neutral oxygen vacancies was 0.8 eV off."}, "notes": ["Charges from +4 to −2 were calculated, in a supercell of 48 atoms whose images lie 9.5 Å apart. There, at one mean-value k-point, away from Γ, VASP relaxed 51 defect structures with PBEsol, and then, with r²SCAN, the best at each charge that the defect held. A relaxation stops, often at its first step in the second functional, once it is predicted to gain under 4 meV more in the first or 8 meV in the second, and that gain is counted. One that runs out of steps may have up to 50 meV left. The size correction (after Kumagai and Oba) uses a static permittivity of 7.7 to 7.9 by axis.", "At a charge of 0 or above, the vacancy's holes can bond the anions around it in many ways. So further starting structures brought those anions together, or moved one towards the empty site. The most promising new structures, if any, were also relaxed in r²SCAN, and count where it finds them clearly lower. A still lower one isn't ruled out.", "The remaining notes are on the crystal's structure and ground state.", "The gap in r²SCAN is typically 20 to 30% too narrow, by our tests."], "caution": "Some of these results are doubtful; see the notes after them.", "structure": {"cell": {"a": 3.869, "b": 11.63, "c": 5.489}, "sites": [["Mg", "2a", 0, 0, 0], ["Zn", "4d", 0, 0.3315, 0.001], ["S", "2b", 0, 0.5, 0.2335], ["S", "4d", 0, 0.1716, 0.2585]], "relaxed_in": "r²SCAN", "starting_structure": "a calculated one from the Alexandria database"}, "values": {"host_band_gap_eV": 3.69, "stable_charges": [2, 0, -1, -2], "further_charges_may_be_stable": true, "transition_levels": [{"charges": "+2/0", "above_valence_band_eV": 0.79, "below_conduction_band_eV": 2.91}, {"charges": "0/-1", "above_valence_band_eV": null, "below_conduction_band_eV": null}, {"charges": "-1/-2", "above_valence_band_eV": 1.66, "below_conduction_band_eV": 2.04, "kind": "hole localised at the defect"}], "formation_energy_with_fermi_level_at_valence_band_top_eV": {"+4": 1.7, "+3": 1.31, "+2": 1.29, "0": 2.86, "-1": 3.65, "-2": 5.31}, "formation_energy_with_fermi_level_in_mid_gap_eV": 1.62, "growth_for_these_energies": {"favours_the_defect": "most", "chemical_potentials_from_elements_at_0_K_eV": {"Zn": -1.96}, "in_equilibrium_with": ["the phases into which the crystal would decompose, in its place", "elemental S", "solid ZnS from the Materials Project"]}, "opposite_growth": {"chemical_potentials_from_elements_at_0_K_eV": {"Zn": 0.0}, "in_equilibrium_with": ["the phases into which the crystal would decompose, in its place", "elemental Zn"], "adds_to_formation_energy_eV": 1.96}, "unpaired_electrons": {"+2": 0, "0": 0, "-1": 1, "-2": 0}, "capture_of_a_carrier": {"charge_before": -1, "captures": "electron", "zero_phonon_line_eV": 2.04, "relaxation_energy_eV": 0.55, "mean_phonon_energy_meV": 28, "huang_rhys_factor": 19.6, "classical_barrier_to_nonradiative_capture_eV": 1.0, "emission_peak_if_radiative_eV": 1.49, "emission_width_at_300_K_eV": 0.42}}, "ground_state": {"method": "r²SCAN", "program": "our DFT code", "energy_above_hull_meV_per_atom": 21, "magnetic_order": "none"}, "notes_on_the_results": {"notes": ["Aligned by the mean electrostatic potential, HSE06's valence-band top lies 0.46 eV below r²SCAN's, and its conduction-band bottom 0.14 eV above r²SCAN's, whose gap is 3.09 eV with the supercell's settings. Unless it is said below, a deep level stays put while those edges move, so its depth changes by that edge's shift.", "The level (+2/0) takes more than one electron at once, and there the charge +1 lies at most 0.79 eV higher (which is what a free hole adds to the charge of 0), so the size of any negative U isn't known. The level (0/−1) isn't settled, since if the localised hole comes out too deep, it comes out too near the valence band. The crossing (0/−2) doesn't depend on that, and lies 1.22 eV above the valence-band top. At the level (−1/−2) the hole is localised on a single S (one with 1 Mg and 2 Zn neighbours). Its energy is taken from the orbital that it empties, in the distorted cell with that orbital filled, since r²SCAN would spread it out, and moves with the valence-band top from r²SCAN to HSE06.", "At a charge of −2, its 4 nearest S (at first 2.34 Å away) move about 0.05 Å inwards. At a charge of 0, one S atom nearby moves 1.2 Å towards the site, and then has 1 S at 2.11 Å and 2 Mg at 2.54 Å. At a charge of +2, one S atom nearby moves 2.2 Å, into the empty site, and then has 2 S at 2.09 Å. At a charge of −1 the defect has the localised hole. 71% of its orbital is on one S, with 6% on another S nearby. The first S's 2 bonds to Zn, of 2.27 Å, lengthen by 0.09 Å, and its bond to Mg, of 2.38 Å, lengthens by 0.09 Å. The S moves 0.31 Å relative to those neighbours.", "At a charge of +4 it or the atoms near it can rearrange, but the best such structure that was found misses being stable by 0.41 eV where it comes nearest: one S atom nearby moves 2.0 Å, into the empty site, and then has 2 S at 1.99 to 2.09 Å, while one other S atom moves 1.9 Å towards the site, and 4 atoms have between them formed 3 S–S bonds of 1.99 to 2.10 Å.", "These energies put the crystal 21 meV per atom above its competing phases of other formulas, which is within the functional's error, so it is taken as level with them, which narrows the chemical potentials' range or fixes them.", "At a charge of −1 the defect can capture an electron from the conduction-band bottom, which frees 2.04 eV. The atoms then move, by 3.3 amu^½ Å in mass-weighted distance, and give 0.55 eV to phonons, so the emission peaks at 1.49 eV. Of that relaxation, 0.17 eV is the correction for the cell's size, mostly for the ions' polarisation beyond it. The motion and its forces are only those within the cell. By the forces that set off that motion, the phonons' mean energy is 28 meV, and so the Huang–Rhys factor is 20. That makes the band 0.29 eV wide at half its height in the cold, and 0.42 eV at 300 K. The two states' parabolas cross 1.0 eV up, which is the classical barrier to capture without light. Any error in HSE06's gap passes into these energies. Stiff modes rule the phonons' mean energy, so the Huang–Rhys factor is a lower bound. In our tests in GaN, this method's emission peaks were 0.15 to 0.9 eV too low.", "These numbers aren't settled, and are only for information. Counted from the valence-band top, the runs put the level (0/−1) at 0.79 eV.", "With the Fermi level less than 1.04 eV below the conduction-band bottom its energy is below zero, so it would form until it had pushed the Fermi level back.", "The size correction reaches 3.0 eV, so the energy at a charge of +4 and +3 is less sure. Only the nearest neighbours are listed, so longer bonds may be left out. HSE06 often makes so wide a gap too narrow, by a few tenths of an eV or, in the widest, by over 2 eV, so levels may lie further from one edge or both than is given, and one just inside the true gap may be missed. The edges' error also passes into the formation energies of charged states, and of those with a shallow or localised carrier.", "Another form of this crystal is 4 meV per atom lower, so this one may be unstable to a distortion that this supercell can't hold."]}, "run_times": {"this_property": ["Our DFT code, r²SCAN single point (6 atoms, 72 k-points): 8 s on 4 vCPUs (AMD EPYC).", "Our DFT code, HSE06 single point (6 atoms, 48 k-points): 18 s on 16 vCPUs (AMD EPYC).", "Our DFT code, r²SCAN single point with band energies (6 atoms, 144 k-points, bands at 4 k-points): 8 s on 4 vCPUs (AMD EPYC).", "Our DFT code, r²SCAN DFPT Γ-point phonons, permittivity and Born charges with their ground state (6 atoms, 72 k-points, further k-points of its own for the field's response): 30 s on 4 vCPUs (AMD EPYC).", "pydefect, finite-size charge corrections, 55 runs: 2 to 4 s each on 4 vCPUs, summing to 2.1 min.", "Its runs, timed or not, include those on the perfect crystal, and any on an element, but not those behind its hull of competing phases."]}}